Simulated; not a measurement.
{"formula": "Na8Fe2O7", "space_group": "P2_1/c", "property": "altermagnetism and spin splitting", "method": {"name": "r²SCAN+U (U = 2.5 eV on Fe)", "program": "dft", "known_error": "Its classing of a given order agreed with a second analysis for all 137 antiferromagnets in our tests, so it is as sure as the calculated order and structure."}, "notes": ["The remaining notes are on the crystal's structure and ground state.", "In our tests on oxides, the gap in r²SCAN with a U missed measured ones by 0.5 eV on average, and was about as often too wide as too narrow.", "r²SCAN+U can choose the wrong magnetic order, or give one to a crystal that really has none."], "values": {"is_altermagnet": false, "largest_spin_moment_within_a_sphere_μB": 3.71, "best_other_order_less_best_altermagnet_meV_per_magnetic_atom": -1.0}, "structure": {"cell": {"a": 8.669, "b": 10.935, "c": 10.035, "beta": 107.72}, "sites": [["Na", "4e", -0.0007, 0.2322, 0.1274], ["Na", "4e", 0.067, 0.0261, 0.644], ["Na", "4e", 0.1608, 0.5045, 0.4847], ["Na", "4e", 0.2131, 0.2496, 0.9295], ["Na", "4e", 0.2426, 0.5521, 0.7905], ["Na", "4e", 0.3824, 0.025, 0.579], ["Na", "4e", 0.3955, 0.7404, 0.468], ["Na", "4e", 0.4126, 0.0367, 0.8563], ["Fe", "4e", 0.1926, 0.7177, 0.1538], ["Fe", "4e", 0.4067, 0.204, 0.2261], ["O", "4e", 0.0413, 0.6502, 0.6063], ["O", "4e", 0.1726, 0.6153, 0.9965], ["O", "4e", 0.1793, 0.619, 0.3028], ["O", "4e", 0.2467, 0.1746, 0.6824], ["O", "4e", 0.3939, 0.1105, 0.0658], ["O", "4e", 0.3973, 0.6985, 0.7173], ["O", "4e", 0.3971, 0.1119, 0.3811]], "relaxed_in": "r²SCAN+U (U = 2.5 eV on Fe)", "starting_structure": "a measured one from the Crystallography Open Database"}, "ground_state": {"method": "r²SCAN+U", "program": "dft", "energy_above_hull_meV_per_atom": 0, "magnetic_order": "antiferromagnetic"}, "notes_on_the_results": {"notes": ["In the calculated order, spins are opposed in all of the Fe1–Fe2 pairs at 3.32 Å. An element's sites are numbered as they come in the structure. The real crystal's pattern can be another.", "It isn't an altermagnet, since a translation takes one spin's atoms to the other's, which makes the two spins' bands the same at every k-point. Of the orders that were searched, the best altermagnet lies 1 meV per Fe higher. That compares the best order of each sort on the structure and k-points of the search's rougher runs, and so leaves out what each gains by relaxing."]}}